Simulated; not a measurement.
{"title": "A matched pair for the selective deposition of Ru: RuCpEt(CO)₂, with aniline as the inhibitor, on Ru(0001) and on SiOCH", "precursor": "RuCpEt(CO)₂ [dicarbonyl(cyclopentadienyl)(ethyl)ruthenium]", "inhibitor": "aniline", "co-reactant": "H₂ [hydrogen]", "series": ["Selective deposition: each precursor, after aniline, on two surfaces. The first is bare Ru(0001), and the second is methylated amorphous SiO₂ (a model of SiOCH), with 2.8 Si–CH₃ and 1.4 OH per nm²", "Selective deposition: RuCpEt(CO)₂ [dicarbonyl(cyclopentadienyl)(ethyl)ruthenium], after each inhibitor, on two surfaces. The first is bare Ru(0001), and the second is methylated amorphous SiO₂ (a model of SiOCH), with 2.8 Si–CH₃ and 1.4 OH per nm²"], "method": "Plane-wave PAW DFT, on periodic slabs. Learned potentials quenched any glass and proposed the poses and paths, and r²SCAN+rVV10 refined the lowest, so it gives the structures, bond lengths and charges. The other functionals' energies are single points on those structures, with hybrids only where the slab has a gap. A lower pose or path may exist, and only a few sorts of first reaction were searched. On a layer those were up to three sorts at what is left of the surface, and one attack on the inhibitor.", "known_errors": "Such calculations failed our test of whether they predict a measured selectivity. A kinetic rule, which we fixed beforehand, turned their energies into a call of growth on one surface, on the other, or with no selectivity. It was right for 22 of 50 published cases (44%), where always saying “no selectivity” is right for 25. Of the 25 selective cases it got 6 and had 3 backwards, and it called 9 of the other 25 selective. Where all the functionals agreed it was right for 19 of 38. On 24 further cases it got 11, as does that same guess. This tests the slabs, the energies and that rule together, and says nothing of any one energy's accuracy. The simpler comparisons of rates that are given here weren't tested themselves, and neither they nor the methods' agreement should be read as a forecast of whether or where a film grows. Each surface is one small, ideal patch, which is taken to stay as it is. A rate is that of the most reactive site that was found, however scarce, so a face with few such sites can seem as reactive as one with many. Steps, grain boundaries, dirt, later reactions, the precursor's decomposition in the gas and the growth of nuclei are left out, so a ratio of first steps' rates isn't a film's selectivity. This method's transition states missed our check against measurements: r²SCAN+rVV10 put 18 of 19, mostly of small molecules on silicon and metals, lower against the gas than experiments do, and was off by 0.38 eV on average (76% of their mean size, or 3.7 decades in a rate at 250 °C), and rev-vdW-DF2 by 0.30 eV (59%). A second check judged r²SCAN+rVV10's mean errors by pass marks that we fixed beforehand. Its measurements are mostly of small molecules, and its desorptions mostly of weakly bound ones, near 200 K. The 55 free-energy barriers to desorption from metals were 22% off, mostly too high, which passes, but is no better than guessing one value for all (rev-vdW-DF2 was 30% off, mostly too low, and misses). Without Au and Ag r²SCAN+rVV10's error is 32%, which would miss. The 31 on bare oxides and graphite were 18% off, which passes (rev-vdW-DF2 was 29% off, and misses). The 20 prefactors of desorption were 1.5 decades off, mostly too high, which only just passes, but is no better than guessing one value for all. The 16 free-energy barriers to a first reaction on metals were 26% off, mostly too low, which misses (rev-vdW-DF2 was 26% off, mostly too low, and misses). The 14 free-energy barriers to a layer's decomposition on metals were 51% off, mostly too high, which misses, and is no better than guessing one value for all (rev-vdW-DF2 was 50% off, and misses). The worst was four times too high, in a perfect layer that left its fragments no free site, and 3 more layers gave no value. The 10 chances that a precursor reacts at a collision were 4.2 decades off, too high in 8, which misses, and is no better than guessing one value for all (rev-vdW-DF2 was 4.0 decades off, too high in 8, and misses). About half of those references are our estimates from the dose that saturates a face, whereas the calculation is for its best site. The 12 chances that H₂ or CH₄ reacts at a collision with a metal were 1.6 decades off, too high in 12, which passes (rev-vdW-DF2 was 1.0 decades off, too high in 10, and passes). The 43 full layers' densities were 27% off, which misses. On metals the outcome was right for 42 of 43 molecules that react on heating, and 18 of 27 that leave whole, which misses. Another 5 of its slowest cases hadn't ended. No rate was checked for a precursor of Mo, Ru or Hf, on a native oxide, or for any precursor on a layer. The SiOCH slab may not be in its lowest form. ", "definitions": "Energies are electronic ones, in eV, with no zero-point term. A binding energy, a top and a reaction energy count from the surface and the molecule apart, and are negative where they lie lower. A reaction's top is its highest saddle, or what stands in for one, and its products may lie higher still. Its barrier is that top above the whole molecule's bound state, as it's given. No barrier was searched between that state and the gas or a path's start, so the desorption barrier is taken as the binding's size. A reaction's values are those of the site where its path was followed, and its product may lie lower at another. A table of the fastest reaction's rates takes each method's own fastest at each temperature. But on a layer each reaction's way in from the gas was followed too, and gives the top where it's the harder step. A layer's loss counts from the intact layer, with any co-reactant apart. It's that of one of the better-held molecules, so a weaker one may go sooner, and the last ones later. A method that has no value for it is given r²SCAN+rVV10's in the fates. Those and the uptakes are a freshly dosed layer's, before any co-reactant. A star marks what is bound to the surface, and ·H a molecule or ligand that has taken up a hydrogen.", "rates": {"about": "Rates are by transition-state theory, from each named method's energies on r²SCAN+rVV10's structures, with a value for each temperature. The spread is the range of the methods' logarithms. rev-vdW-DF2 and optB88-vdW are close kin, so their agreement shows little. Gases are ideal, with their translation, rigid rotation, symmetry number and spin. Calculated vibrations are r²SCAN+rVV10's harmonic ones, of the whole molecule and of the surface's light atoms that it engages. A small imaginary one counts as real, and any under 50 cm⁻¹ is raised to that. Estimated vibrations come from a rule of ours, which turns a gas's rigid motions into soft vibrations and is fitted to calculated ones, so their prefactors are only typical ones. On 919 calculated states, most of them outside that fit, it misses the free energy's thermal part by 12% on average (about 13-fold in a rate at 280 °C), and by far more with bulky ligands, so it's shifted to match a like calculated state where there is one. For a bulky precursor that is bonded or reacting on an insulator's layer, that shift instead comes from fits of ours to how tightly its structure is held, made on about 4,000 calculated states. With each face left out in turn, they miss those states' thermal part by 5% on average (about threefold in a rate at 250 °C). They're less sure in the most crowded states, and at a top that is no saddle. On a conductor's layer the same fits are used, and are less sure, since they were made on insulators. They're corrected there by half of their mean miss on the clean face, for that precursor or else for others. Every site is taken to cover 0.2 nm², to match the calculated one, to ignore its neighbours and to trap each molecule that strikes it while it's empty. Desorption follows from that by detailed balance. “At once” marks a constant over kT/h, about 10¹³ s⁻¹, where this theory fails and no spread is given. A reaction's rate is how fast an unreacted site is converted for good, if that were its only reaction. A product can fall back until its by-product leaves, or until a further step uses it up, which is assumed to take a second. Only the time that a site spends unreacted is counted, so a rate can exceed that step's. A reaction with no barrier, whose product lies below the bound molecule, is taken straight from the gas, with no wait as that molecule, so its rate is an upper limit. A layer's group that leaves as a molecule counts as lost only once it's in the gas. An H atom that splits off an arriving molecule on a metal is assumed not to return. The rate includes the wait for a molecule, so it can't exceed the collisions, and methods that all reach that limit may still differ on the barrier. Tunnelling, other conformers and a weakly bound molecule's free gliding are left out, so the spread isn't the whole error. These are single steps on an ideal face, and not rates of growth.", "celsius": [150, 250, 350], "pressures_Pa": {"precursor": 10, "inhibitor": 100, "co-reactant": 100}}, "surfaces": {"Ru(0001)": {"is": "bare Ru(0001)", "work_function_eV": {"r²SCAN+rVV10": 5.15}}, "SiOCH": {"is": "methylated amorphous SiO₂ (a model of SiOCH), with 2.8 Si–CH₃ and 1.4 OH per nm²", "note": "This is one patch of 1.5 nm² of one glass, whose sites differ from each other and from other patches'. It has strained small rings, and hollows about 5 Å deep. Its methyls are all on top, where a real low-k film also has them inside, and often pores.", "slab's_band_edges_from_the_vacuum_eV": {"r²SCAN+rVV10": {"highest_filled": -7.73, "lowest_empty": -1.43}, "HSE06-D3(BJ)": {"highest_filled": -8.57, "lowest_empty": -1.24}}}}, "precursor_on_the_clean_surfaces": {"Ru(0001)": {"cell": "1.01 nm², 64 atoms before the gas, 3×3 k-points and 540 eV", "whole_molecule": {"held_by": "5 bonds between its C and the face's Ru, 2 bonds between its O and the face's Ru and 3 bonds between its Ru and the face's Ru", "shortest_distances_Å": {"its C to the face's Ru": 2.04, "its O to the face's Ru": 2.13, "its Ru to the face's Ru": 2.79}, "its_most_stretched_bond": "C–O, by 9%", "bader_charge_of_the_bound_molecule_e": -0.93, "binding_energy_eV": {"r²SCAN+rVV10": -3.23, "rev-vdW-DF2": -2.72, "optB88-vdW": -2.55, "spread": "0.68 eV (21%)"}, "vibrations": "calculated", "desorption": {"log10_prefactor_per_second_at_250_C": 19.8, "log10_rate_constant_per_second": {"r²SCAN+rVV10": [-18.4, -11.1, -6.1], "rev-vdW-DF2": [-12.3, -6.1, -2.0], "optB88-vdW": [-10.3, -4.5, -0.6], "spread": [8.1, 6.6, 5.5]}}}, "fastest_reaction_by_r²SCAN+rVV10_at_250_C": {"equation": "RuCpEt(CO)₂ → C₉H₉O₂Ru* + H*, by C–H scission", "doubts": ["Some of these results are doubtful; see the notes after them."], "sort": "scission of one of its C–H bonds", "lengths_at_its_top_Å": {"C–H, parting": 1.43}, "bader_charge_of_the_gas's_atoms_at_its_end_e": -1.42, "barrier_eV": {"r²SCAN+rVV10": 0.19, "rev-vdW-DF2": 0.19, "optB88-vdW": 0.32, "spread": "0.13 eV (68%)"}, "top_eV": {"r²SCAN+rVV10": -3.04, "rev-vdW-DF2": -2.52, "optB88-vdW": -2.23, "spread": "0.81 eV (27%)"}, "reaction_energy_eV": {"r²SCAN+rVV10": -3.64, "rev-vdW-DF2": -3.07, "optB88-vdW": -2.77, "spread": "0.87 eV (24%)"}, "vibrations": "calculated and estimated", "log10_prefactor_per_second_at_250_C": 12.9, "notes_on_the_results": {"doubts": ["Another proposed path, which might be lower, came to nothing in DFT."]}}, "log10_rate_of_the_fastest_reaction_per_site_per_second": {"r²SCAN+rVV10": [4.2, 4.2, 4.1], "rev-vdW-DF2": [4.2, 4.2, 4.1], "optB88-vdW": [4.2, 4.2, 4.1], "spread": [0.0, 0.0, 0.0]}, "other_reactions": [{"equation": "RuCpEt(CO)₂ → Ru(C₅H₅)Et(CO)* + CO*", "doubts": ["Some of these results are doubtful; see the notes after them."], "r²SCAN+rVV10": {"top_eV": -3.17, "reaction_energy_eV": -3.89}, "notes_on_the_results": {"doubts": ["Its reaction energy is that of a lower form of the product, to which no way was calculated."]}}]}, "SiOCH": {"cell": "1.45 nm², 109 atoms before the gas, 1×1 k-points and 540 eV", "doubts": ["Some of these results are doubtful; see the notes after them."], "whole_molecule": {"held_by": "1 hydrogen bond between its O and the face's H", "shortest_distances_Å": {"its O to the face's H": 1.98}, "bader_charge_of_the_bound_molecule_e": 0.0, "binding_energy_eV": {"r²SCAN+rVV10": -0.77, "rev-vdW-DF2": -0.7, "optB88-vdW": -0.99, "HSE06-D3(BJ)": -0.85, "ωB97M-V": -0.78, "spread": "0.29 eV (38%)"}, "vibrations": "calculated", "desorption": {"log10_prefactor_per_second_at_250_C": 18.4, "log10_rate_constant_per_second": {"r²SCAN+rVV10": [10.6, 12.1, 13.1], "rev-vdW-DF2": [11.4, 12.8, "at once"], "optB88-vdW": [8.0, 10.0, 11.3], "HSE06-D3(BJ)": [9.6, 11.3, 12.4], "ωB97M-V": [10.4, 12.0, 13.0], "spread": [3.4, 2.8, null]}}}, "fastest_reaction_by_r²SCAN+rVV10_at_250_C": {"equation": "O–H* + RuCpEt(CO)₂ → O–RuEt(CO)₂* + CpH", "sort": "exchange of its C₅H₅ with the face's O–H", "lengths_at_its_top_Å": {"O–H, parting": 1.29, "H–C, forming": 1.33, "Ru–O, forming": 2.11}, "barrier_eV": {"r²SCAN+rVV10": 1.29, "rev-vdW-DF2": 1.29, "optB88-vdW": 1.25, "HSE06-D3(BJ)": 1.37, "ωB97M-V": 1.6, "spread": "0.35 eV (27%)"}, "top_eV": {"r²SCAN+rVV10": 0.52, "rev-vdW-DF2": 0.6, "optB88-vdW": 0.27, "HSE06-D3(BJ)": 0.53, "ωB97M-V": 0.83, "spread": "0.56 eV (108%)"}, "reaction_energy_with_the_by_product_in_the_gas_eV": {"r²SCAN+rVV10": 1.24, "rev-vdW-DF2": 1.18, "optB88-vdW": 0.94, "HSE06-D3(BJ)": 1.18, "ωB97M-V": 1.43, "spread": "0.49 eV (40%)"}, "desorption_barrier_of_the_by_product_eV": {"r²SCAN+rVV10": 1.05, "rev-vdW-DF2": 0.92, "optB88-vdW": 1.09, "HSE06-D3(BJ)": 1.02, "ωB97M-V": 1.12, "spread": "0.20 eV (19%)"}, "vibrations": "calculated", "log10_prefactor_per_second_at_250_C": 12.8}, "log10_rate_of_the_fastest_reaction_per_site_per_second": {"r²SCAN+rVV10": [-10.8, -8.1, -6.3], "rev-vdW-DF2": [-10.1, -7.6, -6.3], "optB88-vdW": [-7.3, -5.3, -4.0], "HSE06-D3(BJ)": [-10.1, -7.6, -6.0], "ωB97M-V": [-10.1, -8.5, -7.3], "spread": [3.5, 3.2, 3.3]}, "other_reactions": [{"equation": "O–H* + RuCpEt(CO)₂ → O–Ru(C₅H₅)(CO)₂* + C₂H₆", "doubts": ["Some of these results are doubtful; see the notes after them."], "r²SCAN+rVV10": {"top_eV": 0.84, "reaction_energy_with_the_by_product_in_the_gas_eV": -0.51}, "notes_on_the_results": {"doubts": ["Another proposed path, which might be lower, came to nothing in DFT."]}}, {"equation": "RuCpEt(CO)₂ → Ru(C₅H₅)Et(CO)* + CO", "r²SCAN+rVV10": {"top_eV": 1.37, "reaction_energy_with_the_by_product_in_the_gas_eV": 1.57}}], "notes_on_the_results": {"doubts": ["D3's coefficients for Ru switch near these structures, by a step of about 0.09 eV for each such atom, so HSE06-D3(BJ)'s values are less sure."]}}}, "inhibitor_on_the_clean_surfaces": {"Ru(0001)": {"cell": "1.01 nm², 64 atoms before the gas, 3×3 k-points and 510 eV", "whole_molecule": {"held_by": "3 bonds between its C and the face's Ru and 1 bond between its N and the face's Ru", "shortest_distances_Å": {"its C to the face's Ru": 2.15, "its N to the face's Ru": 2.21}, "its_most_stretched_bond": "C–C, by 4%", "bader_charge_of_the_bound_molecule_e": -0.29, "binding_energy_eV": {"r²SCAN+rVV10": -3.48, "rev-vdW-DF2": -3.03, "optB88-vdW": -2.75, "spread": "0.73 eV (21%)"}, "vibrations": "calculated", "desorption": {"log10_prefactor_per_second_at_250_C": 19.0, "log10_rate_constant_per_second": {"r²SCAN+rVV10": [-22.2, -14.3, -8.9], "rev-vdW-DF2": [-16.8, -10.0, -5.3], "optB88-vdW": [-13.5, -7.2, -3.0], "spread": [8.7, 7.1, 5.9]}}}, "fastest_reaction_by_r²SCAN+rVV10_at_250_C": {"equation": "aniline → NHPh* + H*, by N–H scission", "doubts": ["Some of these results are doubtful; see the notes after them."], "sort": "scission of its N–H bond", "lengths_at_its_top_Å": {"N–H, parting": 1.45}, "bader_charge_of_the_gas's_atoms_at_its_end_e": -1.01, "barrier_eV": {"r²SCAN+rVV10": 0.95, "rev-vdW-DF2": 0.91, "optB88-vdW": 0.94, "spread": "0.04 eV (4%)"}, "top_eV": {"r²SCAN+rVV10": -2.53, "rev-vdW-DF2": -2.12, "optB88-vdW": -1.8, "spread": "0.73 eV (29%)"}, "vibrations": "calculated and estimated", "log10_prefactor_per_second_at_250_C": 13.3, "notes_on_the_results": {"doubts": ["By r²SCAN+rVV10 at 250 °C its H could return within a second, so its rate holds only if that H is carried off.", "Its reaction energy is that of a lower form of the product, to which no way was calculated."]}}, "log10_rate_of_the_fastest_reaction_per_site_per_second": {"r²SCAN+rVV10": [4.1, 5.3, 5.3], "rev-vdW-DF2": [4.6, 5.3, 5.3], "optB88-vdW": [4.2, 5.3, 5.3], "spread": [0.5, 0.0, 0.0]}, "other_reactions": [{"equation": "aniline → C₆H₆N* + H*, by C–H scission", "r²SCAN+rVV10": {"top_eV": -2.55}}]}, "SiOCH": {"cell": "1.45 nm², 109 atoms before the gas, 1×1 k-points and 540 eV", "whole_molecule": {"held_by": "1 hydrogen bond between its N and the face's H and 1 hydrogen bond between its H and the face's O", "shortest_distances_Å": {"its N to the face's H": 1.87, "its H to the face's O": 2.24}, "bader_charge_of_the_bound_molecule_e": 0.06, "binding_energy_eV": {"r²SCAN+rVV10": -0.93, "rev-vdW-DF2": -0.91, "optB88-vdW": -1.13, "HSE06-D3(BJ)": -1.05, "ωB97M-V": -0.98, "spread": "0.22 eV (24%)"}, "vibrations": "calculated", "desorption": {"log10_prefactor_per_second_at_250_C": 17.6, "log10_rate_constant_per_second": {"r²SCAN+rVV10": [7.8, 9.7, 10.9], "rev-vdW-DF2": [8.1, 9.9, 11.1], "optB88-vdW": [5.4, 7.8, 9.3], "HSE06-D3(BJ)": [6.3, 8.5, 9.9], "ωB97M-V": [7.2, 9.2, 10.5], "spread": [2.7, 2.1, 1.8]}}}, "fastest_reaction_by_r²SCAN+rVV10_at_250_C": {"equation": "aniline → NHPh* + H*, by N–H scission, opening one of the face's Si–O bonds", "doubts": ["Some of these results are doubtful; see the notes after them."], "sort": "scission of its N–H bond", "lengths_at_its_top_Å": {"N–H, parting": 1.48, "O–Si, parting": 1.95, "H–O, forming": 1.08, "N–Si, forming": 1.84}, "bader_charge_of_the_gas's_atoms_at_its_end_e": -0.11, "barrier_eV": {"r²SCAN+rVV10": 1.51, "rev-vdW-DF2": 1.56, "optB88-vdW": 1.6, "HSE06-D3(BJ)": 1.48, "ωB97M-V": 1.52, "spread": "0.12 eV (8%)"}, "top_eV": {"r²SCAN+rVV10": 0.58, "rev-vdW-DF2": 0.65, "optB88-vdW": 0.48, "HSE06-D3(BJ)": 0.43, "ωB97M-V": 0.53, "spread": "0.22 eV (38%)"}, "vibrations": "calculated", "log10_prefactor_per_second_at_250_C": 12.2, "notes_on_the_results": {"doubts": ["By r²SCAN+rVV10 at 250 °C its product mostly falls back, so its rate rests on the assumed further step, and would be higher if that is quicker."]}}, "log10_rate_of_the_fastest_reaction_per_site_per_second": {"r²SCAN+rVV10": [-7.3, -8.1, -7.2], "rev-vdW-DF2": [-9.6, -8.7, -7.4], "optB88-vdW": [-7.5, -7.0, -5.9], "HSE06-D3(BJ)": [-6.1, -7.3, -6.7], "ωB97M-V": [-6.7, -7.5, -7.1], "spread": [3.5, 1.7, 1.5]}, "other_reactions": [{"equation": "OH* + aniline → NHPh* + H₂O", "r²SCAN+rVV10": {"top_eV": 0.83, "reaction_energy_with_the_by_product_in_the_gas_eV": 0.24}}]}}, "inhibitor_layers": {"Ru(0001)": {"form": "a layer of C₆H₆N from aniline, held by N–Ru and C–Ru bonds (aniline → C₆H₆N* + ½ H₂)", "molecules_in_the_cell": 3, "molecules_per_nm2": 1.9, "height_Å": 2.6, "bonds_to_the_face": {"N–Ru": {"for_each_molecule": 1.0, "mean_Å": 2.14}, "C–Ru": {"for_each_molecule": 4.7, "mean_Å": 2.28}}, "share_of_the_face_hidden_from_above": 0.74, "widest_opening_from_above_Å": 3.6, "widest_opening_with_one_missing_Å": 6.8, "energy_of_adding_the_first_eV": {"r²SCAN+rVV10": -2.85, "rev-vdW-DF2": -2.47, "optB88-vdW": -2.26, "spread": "0.59 eV (21%)"}, "loss_by_H₂": {"equation": "C₆H₆N* + H₂ → aniline + H*", "doubts": ["Some of these results are doubtful; see the notes after them."], "top_eV": {"rev-vdW-DF2": -0.07, "optB88-vdW": 0.04}, "note": "In r²SCAN+rVV10 its top is crossed far faster than this, and the rate is set by the escape of what leaves.", "reaction_energy_with_the_by_product_adsorbed_eV": {"rev-vdW-DF2": -0.86, "optB88-vdW": -0.77}, "reaction_energy_with_the_by_product_in_the_gas_eV": {"r²SCAN+rVV10": 1.84, "rev-vdW-DF2": 1.58, "optB88-vdW": 1.45, "spread": "0.39 eV (21%)"}, "vibrations": "calculated", "log10_rate_per_molecule_per_second": {"r²SCAN+rVV10": [-14.5, -9.3, -6.3], "rev-vdW-DF2": [-10.7, -6.8, -4.2], "optB88-vdW": [-9.2, -5.6, -3.2], "spread": [5.3, 3.7, 3.1]}, "notes_on_the_results": {"doubts": ["The layer is crowded, in that its weakest molecule gains 0.5 eV less than a lone one in r²SCAN+rVV10. Any one molecule's loss can relieve that, so a fast loss may only thin the layer."]}}}, "SiOCH": {"form": "a layer of C₆H₆N and H from aniline, held by N–Si bonds, in which each molecule has opened one of the face's own bonds (aniline → C₆H₆N* + H*)", "doubts": ["Some of these results are doubtful; see the notes after them."], "height_Å": 5.3, "bonds_to_the_face": {"N–Si": {"for_each_molecule": 1.0, "mean_Å": 1.73}}, "hydrogen_bonds": {"the face's O–H to its N": {"for_each_molecule": 0.2, "mean_Å": 1.81}}, "share_of_the_face_hidden_from_above": 0.88, "widest_opening_from_above_Å": 2.2, "widest_opening_with_one_missing_Å": 3.1, "face's_protons_left_in_the_cell": {"O–H": 8}, "energy_of_adding_the_first_eV": {"r²SCAN+rVV10": -0.95, "rev-vdW-DF2": -0.88, "optB88-vdW": -1.04, "HSE06-D3(BJ)": -1.04, "ωB97M-V": -0.98, "spread": "0.16 eV (17%)"}, "notes_on_the_results": {"doubts": ["By r²SCAN+rVV10 this form wouldn't be taken up in 100 s at 100 Pa and then stay for a second, between 100 and 300 °C, so the layer may not form.", "Its first molecule's energy is -0.95 eV in r²SCAN+rVV10, where the separate calculation of its reactions on the clean face gave -0.54, at another site or in another pose or cell.", "The layer with a hole lies 0.5 eV above the best packing of as many molecules, and one of its face's atoms is 3.3 Å from its place on the clean face. So the hole may be more reactive than a site that was never filled."]}}}, "precursor_on_a_full_layer": {"Ru(0001)": {"cell": "1.57 nm², with 139 atoms in the slab and its layer, 2×2 k-points and a cutoff of 540 eV", "whole_molecule": {"held_by": "bonding of its C to the face's Ru, bonding of its O to the face's Ru, bonding of its Ru to the face's Ru and hydrogen bonding of its O to an inhibitor's H", "shortest_distances_Å": {"its O to the face's Ru": 2.24, "its C to the face's Ru": 1.91}, "height_of_its_Ru_above_the_undisturbed_layer's_highest_heavy_atom_Å": 0.6, "bader_charge_of_the_bound_molecule_e": -0.98, "binding_energy_eV": {"r²SCAN+rVV10": -1.94, "rev-vdW-DF2": -1.49, "optB88-vdW": -1.44, "spread": "0.50 eV (26%)"}, "vibrations": "estimated", "desorption": {"log10_prefactor_per_second_at_250_C": 20.7, "log10_rate_constant_per_second": {"r²SCAN+rVV10": [-1.6, 2.7, 5.6], "rev-vdW-DF2": [3.8, 7.0, 9.2], "optB88-vdW": [4.3, 7.5, 9.6], "spread": [5.9, 4.8, 4.0]}}}, "fastest_reaction_by_r²SCAN+rVV10_at_250_C": {"equation": "RuCpEt(CO)₂ → C₉H₉O₂Ru* + H*, by C–H scission", "doubts": ["Some of these results are doubtful; see the notes after them."], "sort": "scission of one of its C–H bonds", "lengths_at_its_top_Å": {"C–H, parting": 1.48}, "barrier_eV": {"r²SCAN+rVV10": 0.5, "rev-vdW-DF2": 0.47, "optB88-vdW": 0.59, "spread": "0.12 eV (24%)"}, "top_eV": {"r²SCAN+rVV10": -1.44, "rev-vdW-DF2": -1.02, "optB88-vdW": -0.85, "spread": "0.59 eV (41%)"}, "reaction_energy_eV": {"r²SCAN+rVV10": -2.02, "rev-vdW-DF2": -1.55, "optB88-vdW": -1.4, "spread": "0.62 eV (31%)"}, "vibrations": "estimated", "log10_prefactor_per_second_at_250_C": 12.7, "notes_on_the_results": {"doubts": ["By r²SCAN+rVV10 at 250 °C its H could return within a second, so its rate holds only if that H is carried off.", "Its saddle wasn't followed down to the reactants and the products.", "Its own way in had a hump, which isn't counted, since in the learned potential another pose gets to the face more easily. No path between the two was searched."]}}, "log10_rate_of_the_fastest_reaction_per_site_per_second": {"r²SCAN+rVV10": [4.2, 4.2, 4.1], "rev-vdW-DF2": [4.2, 4.2, 4.1], "optB88-vdW": [4.2, 4.1, 3.4], "spread": [0.0, 0.1, 0.7]}, "other_reactions": [{"equation": "RuCpEt(CO)₂ → Ru(C₅H₅)Et(CO)* + CO*", "doubts": ["Some of these results are doubtful; see the notes after them."], "r²SCAN+rVV10": {"top_eV": -1.9, "reaction_energy_eV": -2.18}, "notes_on_the_results": {"doubts": ["At 250 °C its product mostly falls back.", "The search moved inhibitors by up to 2.6 Å across the face, and the energies include that. No barrier to those moves was calculated, so the layer may block more than this shows."]}}, {"equation": "[C₆H₆N]* + RuCpEt(CO)₂ → [C₆H₆N]Ru(C₅H₅)Et(CO)* + CO, where the inhibitor's group is in square brackets", "r²SCAN+rVV10": {"top_eV": 0.63, "reaction_energy_with_the_by_product_in_the_gas_eV": 0.76}}]}, "SiOCH": "It wasn't calculated, since this layer isn't shown to stay at any of these temperatures, by any of the methods."}, "precursor_on_a_layer_with_one_molecule_missing": {"Ru(0001)": {"cell": "1.57 nm², with 126 atoms in the slab and its layer, 2×2 k-points and a cutoff of 540 eV", "not_searched": ["No further reaction was searched, since in the learned potential the precursor reacts freely with the face itself."], "whole_molecule": {"held_by": "bonding of its C to the face's Ru, bonding of its Ru to the face's Ru and bonding of its O to the face's Ru", "shortest_distances_Å": {"its C to the face's Ru": 1.92}, "height_of_its_Ru_above_the_undisturbed_layer's_highest_heavy_atom_Å": 0.3, "bader_charge_of_the_bound_molecule_e": -1.03, "binding_energy_eV": {"r²SCAN+rVV10": -3.2, "rev-vdW-DF2": -2.71, "optB88-vdW": -2.66, "spread": "0.54 eV (17%)"}, "vibrations": "estimated", "desorption": {"log10_prefactor_per_second_at_250_C": 19.7, "log10_rate_constant_per_second": {"r²SCAN+rVV10": [-17.7, -10.5, -5.7], "rev-vdW-DF2": [-11.9, -5.8, -1.8], "optB88-vdW": [-11.3, -5.4, -1.4], "spread": [6.4, 5.1, 4.3]}}}, "fastest_reaction_by_r²SCAN+rVV10_at_250_C": {"equation": "RuCpEt(CO)₂ → its products* (Ru–C parted)", "doubts": ["Some of these results are doubtful; see the notes after them."], "sort": "the reaction of a pose as DFT relaxed it", "reaction_energy_eV": {"r²SCAN+rVV10": -3.56, "rev-vdW-DF2": -3.12, "optB88-vdW": -3.08, "spread": "0.48 eV (13%)"}, "vibrations": "estimated", "notes_on_the_results": {"doubts": ["No barrier was found on the path to its product, so its rate is an upper limit.", "That nothing hinders its way from the gas is the learned potential's finding alone."]}}, "log10_rate_of_the_fastest_reaction_per_site_per_second": {"r²SCAN+rVV10": [4.2, 4.2, 4.1], "rev-vdW-DF2": [4.2, 4.2, 4.1], "optB88-vdW": [4.2, 4.2, 4.1], "spread": [0.0, 0.0, 0.0]}, "other_reactions": [{"equation": "RuCpEt(CO)₂ → Ru(C₅H₅)Et(CO)* + CO*", "r²SCAN+rVV10": {"top_eV": -3.02, "reaction_energy_eV": -3.57}}]}, "SiOCH": "It wasn't calculated, since this layer isn't shown to stay at any of these temperatures, by any of the methods."}, "comparison": {"about": "These are calculated steps on ideal slabs, and no forecast of whether or where a film grows, even where the methods agree. A rule that we built on such steps called 22 of 50 published cases of selective deposition rightly (44%), where always saying “no selectivity” gets 25. What follows comes from the same states as the rates above. The precursor's uptake is how often an empty site gains it for at least a second. Where the bound molecule stays that long, every collision is assumed to count, less any that a calculated saddle before that state turns back. Otherwise it's the collisions times the chance of its likeliest reaction that leaves its central atom there. It has a range where a product can fall back or carry that atom off, or where the whole molecule, if it ignored its neighbours, would fill most sites but leaves within a second, as the further step that uses that state up takes a second or no time. Where r²SCAN+rVV10 has a by-product leave within that second, its calculated exit is the further step, and gives no range. By our own criterion the inhibitor stays where a lone molecule takes the layer's form within 100 s at 100 Pa, and then can't return to the gas within a second. A form that loses an H to a metal, or an acidic one to a bare metallic nitride's N or a metal's adsorbed O (whose hop to the metal is assumed), stays instead unless it's over 0.2 eV uphill in free energy, with that H adsorbed or gone as H₂ at 0.1 Pa, and always where we lack the H's energy. The layer is then taken to be complete, unless heat removes one of its molecules, or takes one over the top of a scission on a metal (other than a β hydrogen's), within a second, which may only thin it, and the precursor then has no rate. Nor has it where a form that wouldn't last crosses such a top, or loses one of two fragments other than H, sooner than it returns to the gas. Otherwise, where no form stays the surface is taken to be clean, though a few molecules may still break there, and where only another form does, whose layer wasn't calculated, the precursor has no rate. A layer is full by our own cut-off on what a further molecule gains, and a missing molecule's site is as it was before the inhibitor came. Further bonds, cross-links and reactions of a molecule's leftover ligands are left out, and only a few sorts of loss were searched. A form that has given off a by-product is assumed not to return, though on a hydroxylated oxide it might, by taking a neighbouring OH's proton.", "the_inhibitor's_fate": {"Ru(0001)": {"note": "These leave out its decomposition, which has no calculated rate.", "r²SCAN+rVV10": ["stays unless it decomposes", "stays unless it decomposes", "stays unless it decomposes"], "rev-vdW-DF2": ["stays unless it decomposes", "stays unless it decomposes", "stays unless it decomposes"], "optB88-vdW": ["stays unless it decomposes", "stays unless it decomposes", "stays unless it decomposes"]}, "SiOCH": {"r²SCAN+rVV10": ["doesn't stay by the paths that were found", "doesn't stay by the paths that were found", "doesn't stay"], "rev-vdW-DF2": ["doesn't stay by the paths that were found", "doesn't stay by the paths that were found", "doesn't stay"], "optB88-vdW": ["doesn't stay by the paths that were found", "doesn't stay by the paths that were found", "doesn't stay"], "HSE06-D3(BJ)": ["doesn't stay by the paths that were found", "doesn't stay by the paths that were found", "doesn't stay"], "ωB97M-V": ["doesn't stay by the paths that were found", "doesn't stay by the paths that were found", "doesn't stay"]}}, "log10_of_the_precursor's_uptake_on_Ru(0001)_over_that_on_SiOCH": {"without the inhibitor": {"r²SCAN+rVV10": [15.0, 12.3, 10.4], "rev-vdW-DF2": [14.3, 11.8, 10.4], "optB88-vdW": [11.5, 9.4, 8.1], "spread": [3.5, 2.9, 2.3]}}, "at_250_C": {"the inhibitor": "By r²SCAN+rVV10, on Ru(0001) the inhibitor stays unless it decomposes, and on SiOCH it doesn't stay by the paths that were found. On Ru(0001) one more molecule would still lower the free energy, by about 0.2 eV, so a real layer may be denser, and may block better. On Ru(0001) no rate is given for the layer's loss by heat. The film's own surface is like Ru(0001), so in this model further doses of the inhibitor would fare on the film as they do there.", "without the inhibitor": "By r²SCAN+rVV10, on Ru(0001) the precursor binds by 3.2 eV and stays, and is assumed to be taken up at every collision, which is an upper limit, as any barrier on its way in is left out. On SiOCH the precursor is taken up by reacting (O–H* + RuCpEt(CO)₂ → O–RuEt(CO)₂* + CpH), at about 10^-8 s⁻¹. Its calculated uptake is at least tenfold faster on Ru(0001) by all 3 methods."}}, "run_times": {"about": "Measured hours of all the calculations that this pair draws on, most of which other records share. A card is a GPU.", "programs": ["dft", "dft", "PET-MAD-S 1.6.0", "dft-python", "simple-dftd3 1.7"], "r²SCAN+rVV10": {"core_hours": 1451.23, "card_hours": 0.31}, "rev-vdW-DF2": {"core_hours": 189.08}, "optB88-vdW": {"core_hours": 180.27}, "HSE06-D3(BJ)": {"core_hours": 0.36, "card_hours": 0.13}, "ωB97M-V": {"core_hours": 1.12, "card_hours": 0.29}, "searches, and other runs": {"core_hours": 531.8, "card_hours": 0.34}}}